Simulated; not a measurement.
{"formula": "MgAl2GeN4", "space_group": "I-42m", "property": "band gap", "method": {"name": "HSE06, without phonons or spin–orbit coupling, but for the values that name the coupling", "program": "dft"}, "values": {"band_gap_eV": 4.71, "gap_type": "direct", "valence_top_at": "Γ", "conduction_bottom_at": "Γ", "least_direct_gap_eV": 4.71, "band_gap_with_spin_orbit_eV": 4.7}, "structure": {"cell": {"a": 4.501, "c": 8.715}, "sites": [["Mg", "2a", 0, 0, 0], ["Al", "4d", 0, 0.5, 0.25], ["Ge", "2b", 0, 0, 0.5], ["N", "8i", 0.2318, 0.2318, 0.3686]], "relaxed_in": "r²SCAN", "starting_structure": "a calculated one from the Alexandria database"}, "ground_state": {"method": "r²SCAN", "program": "dft", "energy_above_hull_meV_per_atom": 37, "band_gap_eV": 3.95, "magnetic_order": "none"}, "notes_on_the_results": {"notes": ["The gap with spin–orbit coupling is HSE06's, less the 0.01 eV that the coupling takes from the gap in r²SCAN on this structure."], "on_the_method": {"known_error": "In our tests on crystals other than halides to which it gave 4 to 6 eV, HSE06 missed 14 measured band gaps by 0.4 eV on average, nearly always too narrow, and 28 edges of absorption by as much, either way."}}, "run_times": {"this_property": ["HSE06 single point with band energies (8 atoms, 75 k-points, bands at 1 k-point): 7 s on 16 vCPUs (AMD EPYC).", "r²SCAN+SOC single point with band energies (8 atoms, 5×5×5 k-mesh, with a search for the band edges): 14 s on 16 vCPUs (AMD EPYC).", "Together these used 5.6 vCPU-minutes.", "Of these, the runs added for a study of the band edges with spin–orbit coupling used 3.7 vCPU-minutes."]}}